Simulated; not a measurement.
{"formula": "CaCoRhAs2", "space_group": "I-4m2", "property": "orbital make-up of the electronic states", "method": {"name": "r²SCAN, with Löwdin's projections of the states", "program": "our DFT code", "known_error": "In our tests on 61 crystals, our DFT code and VASP agreed within 0.05 eV on a centre and 1 point on a share nine times in ten, but another choice of orbitals often changes a share by 10 to 60% of itself, and typically moves a centre by 0.1 eV, or by 0.3 for an early metal's d and 0.7 for a metal's p."}, "notes": ["Our DFT code projects the states on free atoms' orbitals, made orthogonal by Löwdin's method, and our own script averages over energy, so counts and shares are approximate.", "A shell's centre is the mean energy of the middle 80% of its filled states, over all its element's atoms, and its marks are the means around their 10% and 90% points. Its count includes its share of the bonds, so a formally empty shell has one too.", "Energies are from the Fermi level, and states are counted down to −12 eV, or −17 for As 4s and As 4p. A shell may have gaps between its marks, so its centre is a mean and needn't be a level. Weight in a distant band can pull a mark far out, and the centre too.", "Densities of states are of both spins, and are converged to about 5%, except beside narrow peaks and in dips. Those at the Fermi level are averaged over about 0.1 eV, so beside a steep edge they take in its tail.", "The rest of the states lies in shells that aren't named, such as most elements' outer s, or in no orbital, as between the atoms. Most metals' empty p shells aren't projected on, so their neighbours' counts and shares take in part of that weight.", "The empty d shell of Ca is projected on for the shares, and not for the counts.", "The d shell of Ca is wide enough to take in part of the neighbours' states, so its weight at the Fermi level can be too high.", "The remaining notes are on the crystal's structure and ground state.", "r²SCAN puts the magnetic metals Cr, Fe and Co too low in energy beside many of their compounds, so one that has been made can seem unstable, most of all where that element is among its competing phases.", "r²SCAN can give a metal moments that are too large, or that the real one lacks, and can choose the wrong order."], "caution": "The crystal's structure or ground state is in some doubt; see the notes after the results.", "structure": {"cell": {"a": 4.095, "c": 10.368}, "sites": [["Ca", "2a", 0, 0, 0], ["Co", "2c", 0, 0.5, 0.25], ["Rh", "2d", 0, 0.5, 0.75], ["As", "4e", 0, 0, 0.371]], "relaxed_in": "r²SCAN", "starting_structure": "a calculated one from the Alexandria database"}, "values": {"filled_shells": {"Co 3d": {"electrons_per_atom": 7.9, "centre_eV": -2.24, "lower_mark_eV": -4.2, "upper_mark_eV": -0.8}, "Rh 4d": {"electrons_per_atom": 8.4, "centre_eV": -3.18, "lower_mark_eV": -5.5, "upper_mark_eV": -1.1}, "As 4s": {"electrons_per_atom": 1.7, "centre_eV": -12.21, "lower_mark_eV": -13.4, "upper_mark_eV": -6.8}, "As 4p": {"electrons_per_atom": 3.8, "centre_eV": -4.55, "lower_mark_eV": -6.4, "upper_mark_eV": -1.4}}, "states_at_the_fermi_level_per_eV_per_atom": 0.36, "mean_states_per_eV_per_atom_in_ranges_from_the_fermi_level": {"−1.5 to 0 eV": 0.7, "−0.3 to 0 eV": 0.42, "0 to 0.3 eV": 0.45, "0 to 1.5 eV": 0.53}, "shares_at_the_fermi_level_percent": {"Co 3d": 31, "As 4p": 24, "Rh 4d": 21, "Ca 3d": 14, "As 4s": 3, "the rest": 8}, "states_at_the_fermi_level_per_eV_per_atom_of_its_element": {"Ca 3d": 0.26, "Co 3d": 0.55, "Rh 4d": 0.37, "As 4s": 0.024, "As 4p": 0.21}}, "ground_state": {"method": "r²SCAN", "program": "our DFT code", "energy_above_hull_meV_per_atom": 37, "magnetic_order": "antiferromagnetic"}, "notes_on_the_results": {"notes": ["Within 1.5 eV of the Fermi level the density of states, per eV and atom and averaged over about 0.1 eV, is highest (1.42) at −1.20 eV. It stays above half of that from −2.38 to −1.02 eV, which reaches beyond those 1.5 eV. Within 1.5 eV of the Fermi level it is lowest (0.34) at +0.05 eV.", "The remaining notes are on the crystal's structure and ground state.", "Against the structure on which the magnetic orders were first compared, the lowest one's relaxation strains the crystal by up to 1.6%."]}, "run_times": {"this_property": ["Our DFT code, r²SCAN single point with density of states, 2 runs (10 atoms, 294 k-points, 2,028-point k-mesh for the density of states, spin-polarised): 2.1 to 2.4 min each on 16 vCPUs (AMD EPYC).", "Of these, the runs added for the analysis of the shells (methods run: r²SCAN) used 39 vCPU-minutes.", "Of these, the runs added for the analysis of the Fermi level (methods run: r²SCAN) used 34 vCPU-minutes.", "A calculation may also rest on runs that weren't added for it."]}}